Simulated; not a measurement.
{"property": "binding energies and charge levels of a defect pair", "host": "monoclinic HfO₂", "formula": "HfO2", "space_group": "P2_1/c", "defect": "N on a site of O next to an interstitial F", "symbol": "N_O–F_i", "method": "The defects' values and the gaps are calculated by DFT, and not measured. The main ones are the hybrid HSE06's, with PBE0's and r²SCAN's beside them where those were obtained. The program is the DFT code, a plane-wave PAW code, at 420 eV, with one mean-value k-point in each supercell. In every functional the cell is held at r²SCAN's lattice, and the host's sites and the distances between them are r²SCAN's. At each charge r²SCAN relaxed many starts in the small cell (sites, bonds made or broken, spins and random moves), and the best of those in the main cell. HSE06 then relaxed the best few at the charges that might be stable, with further starts where a carrier might settle on one atom. PBE0, whose gap is wider, relaxed HSE06's lowest states again. Charged cells have Kumagai and Oba's correction (Phys. Rev. B 89, 195205), by our own code, with the static permittivity. Band edges are the perfect crystal's in the same functional, a hybrid's from a coarse mesh plus r²SCAN's change to a fine one, and they aren't shifted to the measured gap. As a check of the size, r²SCAN's lowest structures were relaxed again in the large cell. There is no spin–orbit coupling, dispersion term or vibrational energy. Each run's spin is collinear and fixed. Open shells with no net spin were tried only on dangling bonds in a covalent crystal, or where some moments had turned over by themselves. Holes on separate anions were mostly tried only with parallel spins, so their net spin is undecided.", "known_error": "Against 60 measured levels of pairs, most of them in Si and none a deep one in an oxide, this method's HSE06 missed by 0.09 eV on average and by at most 0.42, so close levels or spins may be in the wrong order, and 14 of the 60 came out metastable or at or beyond a band's edge. Against 18 measured binding energies HSE06 missed by 0.21 eV on average and by at most 0.74, nearly always binding too strongly. Other functionals' values weren't checked against measurements. Levels in wide-gap oxides and nitrides are probably less sure, since they move with the share of exact exchange. The large cell moved about 95% of r²SCAN's levels and bindings by 0.09 eV or less, though it tends to move a layered host's further. Searching 61 defects again, with three times the random moves, found a lower state in HSE06 for 5 of them, by 0.2 to 0.5 eV, and at 7 of 183 stable charges.", "definitions": "The two parts are nearest neighbours of their kinds of site, and an interstitial lies beside its partner or on an atom beside it. A binding energy is the separate parts' energy less the pair's, so it's positive where they attract. At a fixed charge the parts share it in the cheapest way that their counted states allow, which may leave a hole (h⁺) or an electron (e⁻) to the crystal. At a given Fermi level each has its own stable charge, and electrons come and go at that level. A neutral defect is the lowest of its neutral state and its charged ones with their carriers given to the crystal, at the band's edge or self-trapped. Each charge has the lowest sites, shape and spin that were found for it, so a level may join states on unlike sites. Levels are thermodynamic. Stable charges, structures and unlabelled values are HSE06's. A level at or just beyond an edge is of a localised state, and may lie inside the real gap, above all where HSE06's is too narrow. Another functional's values are for the same charges, from its own valence band, and may lie outside its own gap. They're left out where no such state was obtained in it, or its lowest isn't counted. A state isn't counted if a carrier has over 30% of its weight spread on the far half of the atoms, so shallow, hydrogen-like levels are missing, and such a donor or acceptor shows as charged across the gap. Nor is one in which the host breaks down at an extreme charge, by joining its anions with more holes than the parts bring or by further atoms leaving their sites, though most that have a milder charge's shape do count, as do most pairs with v_O at +2. Such states weren't searched in full. A state's energy is its cell's less the perfect cell's, with its electrons exchanged at the valence band's top and no reservoir for its atoms. Its nearest atoms are in Å from its middle. An atom's moment is the spin in its share of the cell, which can be a neighbour's dangling bond's. A small v is a vacancy.", "notes_with_values_in_HSE06_unless_they_name_another_method": ["Some of these results are doubtful; see the notes after them."], "band_gap_eV": {"HSE06": 5.69, "PBE0": 6.45, "r2SCAN": 4.59}, "binding_energies": {"at_fixed_charge": [{"reaction": "N_O(+4) + F_i(0) → N_O–F_i(+4)", "binding_eV": {"HSE06": 2.06, "PBE0": 2.06}}, {"reaction": "N_O(+4) + F_i(-1) → N_O–F_i(+3)", "doubt": "Undecided, since in HSE06 it would move by +1.7 eV with the rearranged states that aren't counted.", "binding_eV": {"HSE06": 2.33, "PBE0": 2.34, "r2SCAN": 2.38}}, {"reaction": "N_O(+2) + F_i(0) → N_O–F_i(+2)", "binding_eV": {"HSE06": 2.09, "PBE0": 2.08, "r2SCAN": 1.84, "r2SCAN_in_the_large_cell": 1.85}}, {"reaction": "N_O(+1) + F_i(-1) → N_O–F_i(0)", "binding_eV": {"HSE06": 1.48, "PBE0": 1.49, "r2SCAN": 1.53, "r2SCAN_in_the_large_cell": 1.53}}, {"reaction": "N_O(-1) + F_i(-1) → N_O–F_i(-2)", "binding_eV": {"HSE06": -0.12, "PBE0": -0.12, "r2SCAN": -0.12, "r2SCAN_in_the_large_cell": -0.13}}], "by_fermi_level_in_HSE06": [{"fermi_level": "the host's own trapped hole's", "reaction": "N_O(+6) + F_i(+1) + 3 e⁻ → N_O–F_i(+4)", "doubt": "Undecided, since in HSE06 it would move by +0.5 eV with the rearranged states that aren't counted.", "binding_eV": {"HSE06": 1.1}}, {"fermi_level": "mid-gap", "reaction": "N_O(-1) + F_i(-1) → N_O–F_i(-2)", "binding_eV": {"HSE06": -0.12}}, {"fermi_level": "the conduction band's bottom", "reaction": "N_O(-1) + F_i(-1) → N_O–F_i(-2)", "binding_eV": {"HSE06": -0.12}}], "between_neutral_defects_in_HSE06": {"binding_eV": {"HSE06": 1.95}, "with_their_carriers_in_the_crystal": []}}, "stable_charges_in_HSE06": [4, 3, 2, 0, -2], "charge_transition_levels": [{"transition": "(+4/+3)", "above_valence_band_eV": {"HSE06": 1.0, "PBE0": 1.38}, "below_conduction_band_in_HSE06_eV": 4.68}, {"transition": "(+3/+2)", "above_valence_band_eV": {"HSE06": 1.49, "PBE0": 1.88, "r2SCAN": 0.8}, "below_conduction_band_in_HSE06_eV": 4.2}, {"transition": "(+2/0)", "above_valence_band_eV": {"HSE06": 1.85, "PBE0": 2.23, "r2SCAN": 1.0, "r2SCAN_in_the_large_cell": 1.02}, "below_conduction_band_in_HSE06_eV": 3.84}, {"transition": "(0/-2)", "above_valence_band_eV": {"HSE06": 2.47, "PBE0": 2.85, "r2SCAN": 1.67, "r2SCAN_in_the_large_cell": 1.69}, "below_conduction_band_in_HSE06_eV": 3.22}], "levels_of_metastable_charges_between": [{"transition": "(0/-1)", "above_valence_band_eV": {"HSE06": 2.83, "r2SCAN": 1.94}, "below_conduction_band_in_HSE06_eV": 2.86}, {"transition": "(-1/-2)", "above_valence_band_eV": {"HSE06": 2.1, "r2SCAN": 1.41}, "below_conduction_band_in_HSE06_eV": 3.58}], "parts_alone": {"N_O": {"stable_charges_in_HSE06": [6, 5, 4, 2, -1], "charge_transition_levels": [{"transition": "(+6/+5)", "above_valence_band_eV": {"HSE06": 0.22, "PBE0": 0.6, "r2SCAN": -0.72, "r2SCAN_in_the_large_cell": -0.7}, "below_conduction_band_in_HSE06_eV": 5.47}, {"transition": "(+5/+4)", "above_valence_band_eV": {"HSE06": 0.53, "PBE0": 0.91, "r2SCAN": -0.15, "r2SCAN_in_the_large_cell": -0.15}, "below_conduction_band_in_HSE06_eV": 5.15}, {"transition": "(+4/+2)", "above_valence_band_eV": {"HSE06": 1.26, "PBE0": 1.64, "r2SCAN": 0.43, "r2SCAN_in_the_large_cell": 0.42}, "below_conduction_band_in_HSE06_eV": 4.43}, {"transition": "(+2/-1)", "above_valence_band_eV": {"HSE06": 1.71, "PBE0": 2.1, "r2SCAN": 0.93, "r2SCAN_in_the_large_cell": 0.94}, "below_conduction_band_in_HSE06_eV": 3.97}], "levels_of_metastable_charges_between": [{"transition": "(+4/+3)", "above_valence_band_eV": {"HSE06": 1.31, "PBE0": 1.7, "r2SCAN": 0.51, "r2SCAN_in_the_large_cell": 0.51}, "below_conduction_band_in_HSE06_eV": 4.37}, {"transition": "(+3/+2)", "above_valence_band_eV": {"HSE06": 1.21, "PBE0": 1.58, "r2SCAN": 0.35, "r2SCAN_in_the_large_cell": 0.33}, "below_conduction_band_in_HSE06_eV": 4.48}, {"transition": "(+2/+1)", "above_valence_band_eV": {"HSE06": 1.81, "PBE0": 2.2, "r2SCAN": 1.09, "r2SCAN_in_the_large_cell": 1.09}, "below_conduction_band_in_HSE06_eV": 3.87}, {"transition": "(+1/0)", "above_valence_band_eV": {"HSE06": 1.75, "PBE0": 2.12, "r2SCAN": 0.8, "r2SCAN_in_the_large_cell": 0.82}, "below_conduction_band_in_HSE06_eV": 3.94}, {"transition": "(0/-1)", "above_valence_band_eV": {"HSE06": 1.58, "PBE0": 1.98, "r2SCAN": 0.89, "r2SCAN_in_the_large_cell": 0.9}, "below_conduction_band_in_HSE06_eV": 4.11}]}, "F_i": {"stable_charges_in_HSE06": [1, 0, -1], "charge_transition_levels": [{"transition": "(+1/0)", "above_valence_band_eV": {"HSE06": 0.52, "PBE0": 0.9, "r2SCAN": -0.06, "r2SCAN_in_the_large_cell": -0.06}, "below_conduction_band_in_HSE06_eV": 5.17}, {"transition": "(0/-1)", "above_valence_band_eV": {"HSE06": 1.28, "PBE0": 1.66, "r2SCAN": 0.61, "r2SCAN_in_the_large_cell": 0.62}, "below_conduction_band_in_HSE06_eV": 4.41}]}}, "states": [{"method": "HSE06", "charge": 4, "stable_for_fermi_levels_eV": [0.0, 1.0], "net_spin_μB": 0, "structure": "One O lies between the sites, with 1 N at 1.39 Å, 6 O at 2.24 to 2.76 Å, 3 Hf at 2.25 to 2.76 Å and 1 F at 2.73 Å. One N lies between the sites, with 3 O at 1.38 to 1.42 Å and 4 Hf at 2.29 to 2.94 Å. One F lies 0.82 Å from a 3-fold site of O, with 3 Hf at 2.20 to 2.36 Å, 1 N at 2.30 Å and 8 O at 2.44 to 2.78 Å. A 3-fold site of O is empty, 1.01 Å from the O, 2.39 Å from the N and 3.30 Å from the F. Of the host's other atoms, these have drawn apart: Hf–O from 2.14 to 3.13 Å.", "energy_eV": {"HSE06": -626.605}, "of_which_Kumagai_Oba_correction_eV": 1.634, "nearest_atoms": ["O 0.29 0.70 -0.03", "N 0.65 -0.39 -0.80", "F -0.99 -1.70 0.15", "O 0.01 -0.27 -2.02", "O 2.04 -0.45 -1.10", "Hf -1.87 0.30 0.44", "Hf 1.32 3.01 -0.15", "Hf 0.83 0.63 2.68", "Hf 1.18 -2.42 0.11", "O 2.15 1.84 1.53", "Hf -1.37 -2.04 -2.16", "O -2.80 -0.76 -1.20", "O -0.94 -0.26 2.24", "O -2.37 -3.47 -1.03", "O 0.08 -3.93 0.70", "O 1.86 -0.89 1.45", "O -0.53 3.79 -0.22", "Hf 1.81 0.96 -2.75", "O 0.61 2.42 -2.06", "O -0.36 2.22 3.20", "O 0.42 -2.88 -1.82", "O -3.31 -0.83 1.41", "O -2.78 -3.35 1.60", "O -2.32 1.75 -1.01", "O -2.73 1.81 1.58"], "next_state_found": {"method": "HSE06", "higher_by_eV": {"HSE06": 0.05}, "net_spin_μB": 0, "structure": "One O lies between the sites, with 1 N at 1.26 Å, 3 O at 2.11 to 2.71 Å, 2 Hf at 2.36 to 2.46 Å and 1 F at 2.65 Å. One N lies between the sites, with 2 O at 1.26 Å and 4 Hf at 2.43 to 2.94 Å. One F lies 0.81 Å from a 3-fold site of O, with 1 N at 2.15 Å, 3 Hf at 2.26 to 2.35 Å and 8 O at 2.44 to 2.84 Å. A 3-fold site of O is empty, 1.12 Å from the O, 2.26 Å from the N and 3.45 Å from the F."}}, {"method": "HSE06", "charge": 3, "stable_for_fermi_levels_eV": [1.0, 1.49], "net_spin_μB": 1, "structure": "One O lies between the sites, with 1 N at 1.34 Å, 7 O at 2.26 to 2.90 Å, 3 Hf at 2.32 to 2.88 Å and 1 F at 2.59 Å. One N lies between the sites, with 2 O at 1.34 to 1.36 Å and 3 Hf at 2.51 to 2.68 Å. One F lies 0.72 Å from a 3-fold site of O, with 3 Hf at 2.25 to 2.30 Å, 1 N at 2.29 Å and 8 O at 2.47 to 2.89 Å. A 3-fold site of O is empty, 1.16 Å from the O, 2.34 Å from the N and 3.37 Å from the F. Its largest moments, in μB, are 0.59 on N, 0.16 on O and 0.12 on O.", "energy_eV": {"HSE06": -625.603}, "of_which_Kumagai_Oba_correction_eV": 0.983, "nearest_atoms": ["O -0.04 0.48 -0.48", "N 0.64 0.53 0.67", "F -0.73 -1.16 1.40", "O 0.23 1.52 1.50", "Hf 2.03 1.30 -1.28", "Hf -1.78 0.80 1.79", "O -1.92 -0.30 -2.42", "Hf -1.19 -1.52 -0.81", "Hf -0.66 0.89 -3.61", "Hf 1.47 -1.79 1.32", "O 2.71 -0.25 0.04", "O 1.09 1.78 -3.10", "O -2.66 -0.27 0.15", "O 0.32 -3.37 1.95", "O -2.17 -2.96 0.30", "O -0.78 0.21 3.57", "O 0.84 2.91 -0.70", "O 2.06 -0.33 2.71", "O 0.66 -2.24 -0.59", "O 0.53 -0.69 -4.13", "O -3.15 -0.37 2.77", "O -2.18 2.26 0.33", "O -1.65 2.34 -2.29", "O -2.57 -2.85 2.93", "O 2.93 -0.28 -2.52"]}, {"method": "HSE06", "charge": 2, "stable_for_fermi_levels_eV": [1.49, 1.85], "net_spin_μB": 0, "structure": "One O lies between the sites, with 1 N at 1.37 Å, 1 F at 2.18 Å, 3 Hf at 2.24 to 2.61 Å and 5 O at 2.25 to 2.82 Å. One N lies 0.94 Å from a 3-fold site of O, with 2 O at 1.37 to 1.48 Å and 3 Hf at 2.12 to 2.90 Å. One F lies 0.84 Å from a 3-fold site of O, with 6 O at 2.18 to 2.61 Å and 3 Hf at 2.19 to 2.33 Å.", "energy_eV": {"HSE06": -624.115}, "of_which_Kumagai_Oba_correction_eV": 0.493, "nearest_atoms": ["O -0.20 0.35 0.23", "N -0.02 0.07 1.55", "F 0.21 -0.42 -1.78", "O 0.20 1.40 2.17", "Hf -1.90 0.85 2.14", "Hf -1.29 -1.44 -0.57", "Hf -0.82 0.81 -3.27", "O 0.45 -0.57 -4.08", "Hf 1.65 1.19 -0.92", "Hf 1.37 -1.80 1.73", "O -2.27 -0.29 -2.14", "O 0.86 1.84 -2.77", "O 1.96 -0.35 3.15", "O 2.77 -0.30 -2.17", "O 0.43 -2.39 -0.08", "O -0.97 0.14 3.98", "O 0.55 2.81 -0.28", "O -2.73 -0.30 0.53", "O 2.38 -0.27 0.46", "Hf 2.08 -1.75 -3.60", "O -2.38 2.28 0.69"]}, {"method": "HSE06", "charge": 0, "stable_for_fermi_levels_eV": [1.85, 2.47], "net_spin_μB": 0, "structure": "One F lies between the sites, with 3 Hf at 2.17 to 2.57 Å, 1 N at 2.27 Å and 5 O at 2.38 to 2.80 Å. One N lies between the sites, with 1 O at 1.51 Å and 4 Hf at 2.13 to 2.75 Å. A 3-fold site of O is empty, 1.17 Å from the F and 1.10 Å from the N. Those two atoms are 2.27 Å apart.", "energy_eV": {"HSE06": -620.423}, "of_which_Kumagai_Oba_correction_eV": 0, "nearest_atoms": ["F -0.37 -0.54 0.94", "N 0.35 0.59 -0.89", "O 0.53 0.79 -2.38", "Hf 1.63 -1.03 0.10", "Hf -1.09 1.48 0.63", "Hf -0.87 -0.78 -1.98", "O -0.51 1.03 2.72", "O 0.67 -2.74 0.86", "O -2.33 0.38 -0.96", "Hf -1.54 -0.66 3.22", "O 0.90 -1.83 -1.68", "O 2.95 0.42 -1.00", "O -2.73 0.37 1.63", "O -2.26 -2.18 1.86", "Hf 2.26 1.93 -2.33", "O 0.56 2.61 1.00", "O -1.81 -2.24 -0.76", "O 2.35 0.37 1.60", "O 0.17 -1.75 3.51"], "next_state_found": {"method": "HSE06", "higher_by_eV": {"HSE06": 0.17}, "net_spin_μB": 0, "structure": "One O lies between the sites, with 1 N at 1.46 Å, 3 Hf at 2.09 to 2.18 Å, 1 F at 2.24 Å and 2 O at 2.31 to 2.42 Å. One N lies on a 4-fold site of O, with 1 O at 1.46 Å and 4 Hf at 2.14 to 2.33 Å. One F lies 0.96 Å from a 3-fold site of O, with 3 Hf at 2.16 to 2.74 Å and 6 O at 2.24 to 2.78 Å."}}, {"method": "HSE06", "charge": -1, "stable_for_fermi_levels_eV": null, "net_spin_μB": 1, "structure": "One F lies between the sites, with 1 N at 2.15 Å, 3 Hf at 2.20 to 2.57 Å and 6 O at 2.35 to 2.74 Å. One N lies 0.62 Å from a 3-fold site of O, with 3 Hf at 2.10 to 2.16 Å, 1 F at 2.15 Å and 5 O at 2.44 to 2.71 Å. Those two atoms are 2.15 Å apart. Its largest moments, in μB, are 0.79 on N.", "energy_eV": {"HSE06": -617.593}, "of_which_Kumagai_Oba_correction_eV": 0.025}, {"method": "HSE06", "charge": -2, "stable_for_fermi_levels_eV": [2.47, 5.69], "net_spin_μB": 0, "structure": "One F lies between the sites, with 3 Hf at 2.14 to 2.53 Å and 6 O at 2.26 to 2.63 Å. One N lies on a 4-fold site of O, with 4 Hf at 2.11 to 2.18 Å and 3 O at 2.59 to 2.68 Å. Those two atoms are 3.18 Å apart.", "energy_eV": {"HSE06": -615.49}, "of_which_Kumagai_Oba_correction_eV": 0.214, "nearest_atoms": ["F -1.49 0.54 -0.18", "N 1.49 -0.54 0.18", "Hf 0.79 0.85 -1.24", "Hf 3.04 -1.61 -0.80", "Hf -2.41 0.51 1.74", "Hf 0.46 -2.06 1.37", "Hf 2.61 0.49 1.75", "Hf -1.94 -1.58 -0.77", "O -0.58 -0.57 -1.93", "O -1.41 -1.26 1.30", "O -3.20 2.05 0.41", "O -0.20 2.58 -0.59", "O -3.67 -0.55 0.17", "O 3.88 -0.96 1.06", "O -0.72 1.61 2.09", "O 2.04 2.04 0.42", "O 1.07 -0.60 2.84", "O 2.01 -0.60 -2.50", "O 2.02 -3.24 0.38", "O -2.66 2.05 -2.22", "Hf -4.23 0.95 -1.23", "O -0.34 -2.81 -0.46"], "next_state_found": {"method": "HSE06", "higher_by_eV": {"HSE06": 0.02}, "net_spin_μB": 0, "structure": "One N lies on a 4-fold site of O, with 4 Hf at 2.09 to 2.19 Å and 3 O at 2.62 to 2.69 Å. One F lies between the sites, with 3 Hf at 2.15 to 2.45 Å and 6 O at 2.27 to 2.60 Å. Those two atoms are 3.04 Å apart."}}], "search": {"charges_tried": [-4, -3, -2, -1, 0, 1, 2, 3, 4, 5, 6, 7, 8], "r2SCAN_relaxations_in_the_small_cell": 782, "r2SCAN_relaxations_in_the_main_cell": 67, "HSE06_relaxations": 29}, "host_crystal": {"lattice": "relaxed in r²SCAN", "primitive_cell_Å": ["5.1140 0.0000 -0.0063", "0.0000 5.1815 0.0000", "-0.8642 0.0000 5.2243"], "atoms_Å": ["Hf 0.8923 0.2168 1.5230", "Hf 3.3574 4.9648 3.6950", "Hf 3.7896 2.8075 1.0828", "Hf 0.4602 2.3740 4.1351", "O -0.1845 3.8465 2.7241", "O 4.4343 1.3350 2.4938", "O 4.0022 1.2557 5.1060", "O 0.2476 3.9258 0.1120", "O 1.6318 0.8613 3.4243", "O 2.6180 4.3202 1.7937", "O 2.1859 3.4521 4.4058", "O 2.0639 1.7294 0.8121"], "static_permittivity_in_r2SCAN_xx_yy_zz": [19.8, 18.3, 15.0], "supercells": {"small": {"atoms": 96, "nearest_image_Å": 10.6}, "main": {"atoms": 144, "nearest_image_Å": 12.4, "matrix": [[-1, 2, -1], [1, 2, 1], [2, -1, -1]], "k_point": [0.23, -0.23, -0.208]}, "large": {"atoms": 288, "nearest_image_Å": 15.9}}}, "notes_on_the_results": {"notes_with_values_in_HSE06_unless_they_name_another_method": ["N_O–F_i(+4) is metastable: in r²SCAN the same atoms are 1.71 eV lower as another defect, which isn't counted and wasn't itself searched. There: One N lies between the sites, with 2 O at 1.26 to 1.28 Å and 2 Hf at 2.46 to 2.69 Å. One F lies on a 3-fold site of O, with 3 Hf at 2.14 to 2.34 Å, 1 N at 2.50 Å and 5 O at 2.50 to 2.65 Å. Those two atoms are 2.50 Å apart.", "N_O–F_i(+4) has more of the host's atoms off their sites than at -2, so its further carriers may be held by the rearranged host as much as by the defect.", "N_O–F_i(+3) is metastable: in r²SCAN the same atoms are 1.68 eV lower as another defect, which isn't counted and wasn't itself searched. There: One N lies between the sites, with 2 O at 1.36 to 1.37 Å and 3 Hf at 2.45 to 2.91 Å. One F lies on a 3-fold site of O, with 3 Hf at 2.16 to 2.26 Å, 1 N at 2.47 Å and 5 O at 2.47 to 2.71 Å. Those two atoms are 2.47 Å apart. Its largest moments, in μB, are 0.65 on N, 0.15 on O and 0.12 on O.", "N_O–F_i(+3) is metastable: in HSE06 the same atoms are 1.74 eV lower as another defect, which isn't counted and wasn't itself searched. There: One N lies between the sites, with 2 O at 1.34 to 1.35 Å and 4 Hf at 2.44 to 2.95 Å. One F lies on a 3-fold site of O, with 3 Hf at 2.16 to 2.27 Å, 5 O at 2.46 to 2.71 Å and 1 N at 2.48 Å. Those two atoms are 2.48 Å apart. Its largest moments, in μB, are 0.66 on N, 0.15 on O and 0.12 on O.", "N_O–F_i(+3) has more of the host's atoms off their sites than at -2, so its further carriers may be held by the rearranged host as much as by the defect.", "N_O–F_i(+2) is metastable: in r²SCAN the same atoms are 1.59 eV lower as another defect, which isn't counted and wasn't itself searched. There: One F lies on a 3-fold site of O, with 3 Hf at 2.14 to 2.31 Å, 1 N at 2.47 Å and 4 O at 2.50 to 2.64 Å. One N lies between the sites, with 2 O at 1.45 to 1.52 Å and 2 Hf at 2.17 to 2.49 Å. Those two atoms are 2.47 Å apart.", "N_O–F_i(+2) has more of the host's atoms off their sites than at -2, so its further carriers may be held by the rearranged host as much as by the defect.", "N_O–F_i(0) is metastable: in r²SCAN the same atoms are 0.74 eV lower as another defect, which isn't counted and wasn't itself searched. There: One O lies between the sites, with 1 N at 1.50 Å, 3 Hf at 2.10 to 2.71 Å, 1 F at 2.29 Å and 3 O at 2.59 to 2.70 Å. One N lies on a 3-fold site of O, with 1 O at 1.50 Å and 3 Hf at 2.10 to 2.15 Å. One F lies 0.59 Å from a 3-fold site of O, with 3 Hf at 2.18 to 2.24 Å and 6 O at 2.29 to 2.64 Å.", "In HSE06, for Fermi levels from 1.99 to 2.62 eV, the atoms of N_O–F_i are lowest at the charge +1, by up to 0.93 eV, with an atom on or near another's site. That is taken as another defect and isn't counted, so the charges that are given as stable there are only metastable. There: One F lies 0.42 Å from a 3-fold site of O, with 3 Hf at 2.16 to 2.37 Å, 1 N at 2.49 Å and 5 O at 2.56 to 2.80 Å. One N lies 0.94 Å from a 3-fold site of O, with 1 O at 1.37 Å and 3 Hf at 2.19 to 2.92 Å. Those two atoms are 2.49 Å apart. Its largest moments, in μB, are 0.73 on N and 0.19 on O.", "In r²SCAN, at some Fermi levels, the atoms of N_O–F_i are lower as another defect of charge +3, which isn't counted. There: One N lies between the sites, with 2 O at 1.36 to 1.37 Å and 3 Hf at 2.45 to 2.91 Å. One F lies on a 3-fold site of O, with 3 Hf at 2.16 to 2.26 Å, 1 N at 2.47 Å and 5 O at 2.47 to 2.71 Å. Those two atoms are 2.47 Å apart. Its largest moments, in μB, are 0.65 on N, 0.15 on O and 0.12 on O.", "No state of N_O–F_i(+1) was found, as each relaxation that ended had changed it into other defects or distorted the whole cell.", "N_O(+6) has more of the host's atoms off their sites than at -1, so its further carriers may be held by the rearranged host as much as by the defect.", "N_O(+6) has a charge correction of 3.3 eV, so its energy is less sure.", "N_O(+6) fits a point charge poorly, so its correction may be off by 0.2 eV, by a rough estimate.", "N_O(+5) fits a point charge poorly, so its correction may be off by 0.2 eV, by a rough estimate.", "F_i(+1) is metastable: in r²SCAN the same atoms are 1.47 eV lower as another defect, which isn't counted and wasn't itself searched. There: One F lies on a 3-fold site of O, with 3 Hf at 2.15 to 2.26 Å and 5 O at 2.34 to 2.71 Å. One O lies 0.82 Å from a 3-fold site of O, with 1 O at 1.47 Å and 3 Hf at 2.15 to 2.41 Å. Those two atoms are 2.34 Å apart.", "F_i(+1) is metastable: in HSE06 the same atoms are 0.35 eV lower as another defect, which isn't counted and wasn't itself searched. There: One O lies between the sites, with 3 O at 2.05 to 2.28 Å, 3 Hf at 2.27 to 2.74 Å and 1 F at 2.35 Å. One F lies on a 3-fold site of O, with 3 Hf at 2.17 to 2.25 Å and 5 O at 2.35 to 2.66 Å. Those two atoms are 2.35 Å apart. Its largest moments, in μB, are 1.19 on O, 0.42 on O, 0.28 on O and 0.12 on O.", "F_i(0) has more of the host's atoms off their sites than at -1, so its further carriers may be held by the rearranged host as much as by the defect.", "In r²SCAN, at some Fermi levels, the atoms of F_i are lower as another defect of charge +2, which isn't counted. There: One O lies between the sites, with 1 O at 1.40 Å and 3 Hf at 2.16 to 2.76 Å. One F lies on a 3-fold site of O, with 3 Hf at 2.16 to 2.29 Å and 6 O at 2.48 to 2.76 Å. Those two atoms are 4.08 Å apart. Its largest moments, in μB, are 0.46 on O, 0.24 on O, 0.13 on O and 0.12 on O.", "In HSE06 the host traps a hole by itself, 0.10 eV from the band's edge, so a further one that a defect holds no more than 0.05 eV deeper isn't counted."]}, "run_times": ["search of many r²SCAN relaxations, four at a time, in the small cell, 16 runs (96 to 97 atoms): 1,927 to 6,555 s each on 16 vCPUs (AMD EPYC, Intel Xeon).", "r²SCAN relaxation, in the main cell, 68 runs: 79 to 671 s each on 8 vCPUs (AMD EPYC, Intel Xeon).", "HSE06 band edges, in the primitive cell (12 atoms): 17 s on 32 vCPUs (AMD EPYC).", "r²SCAN band edges, in the primitive cell, 2 runs (12 atoms): 8 to 42 s each on 32 vCPUs (AMD EPYC).", "HSE06 relaxation, in the main cell, 30 runs: 7 to 39 s each on one H100.", "r²SCAN relaxation, in the large cell: 94 s on 32 vCPUs (AMD EPYC).", "r²SCAN relaxation, in the large cell, 6 runs: 8 to 16 s each on one H100.", "PBE0 relaxation, in the main cell, 7 runs: 6 to 13 s each on one H100.", "PBE0 band edges, in the primitive cell (12 atoms): 15 s on 32 vCPUs (AMD EPYC)."]}